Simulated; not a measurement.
{"fragment": "AlBrI", "formula": "AlBrI", "face": "Al₃Ta(110)", "about": "Part of a network of reactions for the thermal atomic layer deposition of Al3Ta on itself. The slab was cut from the crystal at rev-vdW-DF2's lattice (a = 3.846, c = 8.550 Å), and is 8.1 Å thick, with its lowest 57% of atoms held and Al outermost. In rev-vdW-DF2 it had the lowest surface energy of 23 endings of 9 low-index faces that aren't polar, each in its smallest cell, at chemical potentials midway between those of the film's equilibria with its two neighbouring solids. In rev-vdW-DF2's tests of this slab with Cl, CO and an adatom, a finer k-mesh than the energies' moved an energy of adsorption by up to 0.01 eV (0.7%), a wider cell (where the site was the same) by 0.01 eV (0.6%), and more held layers by 0.04 eV (2.3%), where the percentages are of those energies' mean size.", "method": "Plane-wave PAW DFT. rev-vdW-DF2 made the structures and vibrations, from starts that learned potentials proposed, and r²SCAN+rVV10, optB88-vdW and RPBE are single points on those structures. optB88-vdW is close kin to rev-vdW-DF2, so their agreement shows little, and RPBE has no dispersion, so it binds large fragments too weakly. A star marks what is adsorbed. Each fragment is alone in its cell on a clean face, where a film that grows is crowded and rough. Energies are electronic, with no zero-point energy unless they say so. The slab is Al66Ta18, with its lowest 48 atoms held, in a cell of 1.40 nm² by 25 Å, with a dipole correction. Its k-mesh is 2×2 shifted for structures and 3×3 for energies, which are extrapolated from a Gaussian smearing of 0.2 eV. Each energy had a search for lower electronic states. rev-vdW-DF2's also tested for a magnet, and the other methods have spin only where it found one. Free molecules and solids were relaxed in rev-vdW-DF2 too, in cells and meshes of their own, and each method has one cutoff for them and the slab. Atoms count as bonded within 1.22 times the sum of their covalent radii plus 0.1 Å, and hollows of different stacking aren't told apart. Wavenumbers are with the slab held still, so by the reduced mass the stretch of a bond to one of its atoms is too low, by up to about half where that atom is much the lighter.", "search": "The learned potential PET-MAD relaxed 48 starts, which were made by docking it at random sites. It then tried 32 changes to the lowest. Another learned potential relaxed 48 more starts. DFT relaxed 4 of the proposed structures.", "known_errors": ["Against 9 binding energies of H, O and small molecules on Ru, Rh and Ir, derived from measurements, the mean absolute error was 0.33 eV (29% of the mean size) in rev-vdW-DF2, 0.49 (43%) in r²SCAN+rVV10, 0.33 (29%) in optB88-vdW and 0.29 (25%) in RPBE. In rev-vdW-DF2, all of them were too strong. RPBE's error is mostly that of NH₃ and two alkanes, which it binds too weakly or not at all. In rev-vdW-DF2, 7 differences between them of over 0.2 eV (0.61 on average) were 25% off, and 100% had the right sign. So rev-vdW-DF2 missed our pass mark (0.2 eV and 25%, with differences under 50% off and 85% right in sign). Trends between faces are barely tested. No measured case had a halogen, a precursor or a large ligand, or was on Mo or a compound.", "In all 26 whole reactions that were checked against tabulated enthalpies (of metal halides, carbonyls and RuO₄), all four methods put the way from the gaseous precursor to the film too far uphill, by a mean 1.6 to 1.9 eV a molecule (47% to 57% of the mean size). Their spread doesn't show this error, and how it's shared among the steps is unknown.", "A random 75 early fragments were searched again, about three times as hard and from another seed. In rev-vdW-DF2 that found a state over 0.1 eV lower (3% of a mean formation energy) in 6 of them, by at most 0.8 eV. The larger ones among them had had about 50 to 65 starts on PET-MAD, where later ones have 112."], "formation_energy_eV": {"reaction": "Al(solid) + HBr(g) + HI(g) → AlBrI* + H2(g)", "rev-vdW-DF2": -3.36, "r²SCAN+rVV10": -3.5, "optB88-vdW": -3.5, "RPBE": -2.7, "range": "0.80 eV, 25% of their mean size (0.14 eV without RPBE)", "signs": "agree"}, "in_rev-vdW-DF2": {"bonded": "Al to 4 Al and 1 Ta; Br to 1 Al; I to 1 Al", "bonds_to_the_slab_Å": {"Al1–Ta(s)": [2.61], "Al1–Al(s)": [2.92, 2.94, 2.94, 2.95], "Br2–Al(s)": [2.79], "I3–Al(s)": [3.04]}, "own_bonds_Å": {"Al1–Br2": 2.4, "Al1–I3": 2.61}, "bader_charge_e": -0.43, "bader_charges_e": {"Al1": 1.06, "Br2": -0.79, "I3": -0.7}, "work_function_eV": {"clean": 4.01, "with_it": 4.18}, "d_band_centre_of_the_bonded_atoms_when_clean_eV": 0.47, "largest_move_of_a_slab_atom_Å": 0.09, "wavenumbers_cm-1": "20 32 34 69 78 115 122 318 351", "poses_and_their_eV_above_it_on_the_structures_mesh": [["Al to 4 Al and 1 Ta; Br to 1 Al; I to 1 Al", 0.0], ["Al to 2 Al; I to 1 Al", 0.74]], "structure_Å": "Al1 0.00 0.00 1.38; Br2 1.30 1.48 2.75; I3 -1.36 -1.52 3.01; Ta(s) -0.02 -0.01 -1.23; Al(s) 1.38 -2.19 -0.01; Al(s) -1.42 2.17 -0.02; Al(s) -1.43 -2.21 0.04; Al(s) 1.39 2.19 0.04"}, "run_times": ["a search for a fragment's poses with the learned potential PET-MAD (87 atoms): 167 s on 16 vCPUs (AMD EPYC).", "relaxations with a learned potential, and not DFT (87 atoms): 9 s on one shared H100.", "rev-vdW-DF2 relaxation of a slab, 5 runs (84 to 87 atoms): 35 to 136 s each on 16 vCPUs (AMD EPYC).", "rev-vdW-DF2 single point on a slab, with a search for lower electronic states, 3 runs (84 to 87 atoms): 18 to 646 s each on 16 vCPUs (AMD EPYC, Intel Xeon).", "r²SCAN+rVV10 single point on a slab, with a search for lower electronic states, 2 runs (84 to 87 atoms): 126 to 172 s each on 16 vCPUs (AMD EPYC).", "optB88-vdW single point on a slab, with a search for lower electronic states, 2 runs (84 to 87 atoms): 29 to 69 s each on 16 vCPUs (AMD EPYC).", "RPBE single point on a slab, with a search for lower electronic states, 2 runs (84 to 87 atoms): 28 to 35 s each on 16 vCPUs (AMD EPYC).", "rev-vdW-DF2 force constants of an adsorbate by finite differences in the DFT code (87 atoms): 234 s on 16 vCPUs (AMD EPYC)."]}